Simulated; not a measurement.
{"formula": "Ra3CaSn2O6", "space_group": "P-3m1", "property": "Mössbauer parameters", "of": {"nucleus": "119Sn"}, "method": {"name": "r²SCAN", "program": "dft", "known_error": "In our tests its isomer shifts missed 27 measured ones by 0.12 mm/s on average, and its splittings were typically a quarter off, and too large for tin(II)."}, "notes": ["The parameters are for atoms at rest. Velocities are for the γ ray of 23.87 keV. The splitting has the sign of eQVzz, for the excited level's tabulated quadrupole moment Q of −132 mb (Stone, IAEA, INDC(NDS)-0833, 2021).", "The isomer shift is against CaSnO₃ or SnO₂, from the density at the nucleus by a straight line that is fitted to the measured shifts of 27 sites. How well it ranks similar crystals hasn't been tested.", "Spin–orbit coupling is left out, which can move the gradients at and beside Sn. In our tests it moved some heavy elements' by next to nothing, and Bi's in Bi₂Se₃ by over half.", "The remaining notes are on the crystal's structure and ground state.", "Nearly all the compounds of Ra from which the hull is built are copies of like elements' compounds, so a missing competing phase is likelier than usual.", "The gap in r²SCAN is typically 20 to 30% too narrow, by our tests."], "values": {"sites": {"Sn": {"isomer_shift_mm_per_s": 1.79, "quadrupole_splitting_mm_per_s": 2.02, "Vzz_1e21_V_per_m2": -24.4, "asymmetry": 0, "Vzz_axis": "along c"}}}, "structure": {"cell": {"a": 6.192, "c": 7.288}, "sites": [["Ra", "1a", 0, 0, 0], ["Ra", "2d", "1/3", "2/3", 0.3689], ["Ca", "1b", 0, 0, 0.5], ["Sn", "2d", "1/3", "2/3", 0.8415], ["O", "6i", 0.1731, 0.8269, 0.6925]], "relaxed_in": "r²SCAN", "starting_structure": "a guess, made by putting other elements into another crystal's structure, with its cell estimated from like compounds, by learned potentials and a fit to DFT's volumes"}, "ground_state": {"method": "r²SCAN", "program": "dft", "energy_above_hull_meV_per_atom": 0, "magnetic_order": "none"}, "notes_on_the_results": {"notes": ["By Löwdin's projections, Sn's valence shell holds 1.21 s and 1.79 p electrons, of which the p orbital along the axis of Vzz holds 0.83 electrons, and the two across it 0.48 each on average. These counts move charge from anions to cations, so they compare only between sites with like neighbours, and to about 0.03 electron. In our tests such counts followed large changes of a gradient, but not always those of about 10%. In a few test crystals an s electron was worth about +3.6 mm/s of shift, and a p electron −0.4."]}, "run_times": {"this_property": ["r²SCAN single point with electric field gradients (12 atoms, 144 k-points): 19 s on 4 vCPUs (Intel Xeon).", "r²SCAN single point (12 atoms, 144 k-points): 13 s on 4 vCPUs (Intel Xeon).", "Together these used 2.1 vCPU-minutes."]}}